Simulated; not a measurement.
{"guest": "Zn", "face": "Ru(10-15)", "about": "Zn in place of Ru, from the face inwards. That bears on whether it gathers at the face of a growing film of Ru, or is buried in it. The face was cut from the crystal with a = 2.71, c = 4.28 Å. It has narrow (0001) terraces, between steps of both close-packed sorts.", "method": "Plane-wave PAW DFT in VASP 6.6.1, with its usual datasets at 450 eV. rev-vdW-DF2 made the structures, from the proposals of the learned potential PET-MAD. RPBE, BEEF-vdW and r²SCAN+rVV10 are single points on those, with all lengths scaled to each one's own lattice. The face is an ideal one, in a small cell with no other defect, and energies are electronic unless they say otherwise. The slab is Ru78, 9.6 Å thick with its lowest 21 atoms held, in a cell of 1.01 nm² by 23.3 Å. Its k-mesh is 2×3 shifted for structures and 3×4 shifted for energies, which are extrapolated from a Gaussian smearing of 0.2 eV, and have a dipole correction. The slab's runs have no spin, and each state was tested for a magnet from one start in rev-vdW-DF2. Against rev-vdW-DF2's, lengths are +0.9% in RPBE, +0.8% in BEEF-vdW, -0.3% in r²SCAN+rVV10. The guest is counted from solid Zn, and the atom that it replaces from solid Ru.", "search": "One Ru atom was replaced in each of 4 of its planes. At each site, PET-MAD relaxed 32 starts up to 1.5 Å off the site, and DFT the lowest one or two that stayed within 2.4 Å of it and left the other atoms on theirs. Any structure in which whole planes of the film had slid was set aside, even if lower, since these values are for the unfaulted film. The guest may be lower between the atoms, on top of the face, or where a neighbour has filled the site, none of which is sought here, and nor is any barrier.", "known_errors": ["Our check against measurements, mostly quoted ones, had only lone atoms in pure metals, with no halogen and only two on a lattice site. It added the interstitials' zero-point energies. For the deepest H's energy against the enthalpy of solution in the bulk, in 14 cases (H), rev-vdW-DF2 was off by a mean 0.11 eV (24% of their mean size), and by 21% in the changes between them, which met our mark. The first figure is 42% in RPBE, 52% in BEEF-vdW and 23% in r²SCAN+rVV10. For the face's state against the deepest, beside the enthalpy of segregation, in 15 cases (C, S, Si and H), rev-vdW-DF2 was off by a mean 0.29 eV (23% of their mean size), and by 56% in the changes between them, which missed our mark. The first figure is 25% in RPBE, 25% in BEEF-vdW and 30% in r²SCAN+rVV10. Those on a lattice site were off by 0.70 eV (50%) and 0.75 eV (79%), against measurements that we had marked beforehand as weak.", "In random samples, the differences between a case's states and tops moved by a mean 0.01 eV (1% of their mean size) and at most 0.10 eV, in 174 cases, with two more k-points each way in rev-vdW-DF2. Lone atoms' formation energies then moved by a mean 0.01 eV (1% of their mean size) and at most 0.14 eV, in 171 cases. The Bader charges' grid wasn't tested.", "Our DFT code, a second code with its own datasets, differed on the energies between states and tops by a mean 0.02 eV (1% of their mean size) and at most 0.14 eV, in 122 cases, and in r²SCAN+rVV10 by a mean 0.02 eV (1% of their mean size) and at most 0.15 eV, in 122 cases. It didn't repeat the formation energies.", "On lattice sites, a larger slab moved those differences in rev-vdW-DF2 by a mean 0.11 eV (13% of their mean size) and at most 0.53 eV, in 18 cases, and the formation energies by a mean 0.09 eV (5% of their mean size) and at most 0.59 eV, in 20 cases.", "Between the atoms, a larger slab moved those differences in rev-vdW-DF2 by a mean 0.08 eV (4% of their mean size) and at most 0.37 eV, in 9 cases, and the formation energies by a mean 0.05 eV (4% of their mean size) and at most 0.20 eV, in 9 cases.", "With three times the starts, on the same potential, 1 of 119 states and 1 of 15 tops were new or over 0.05 eV lower."], "sites": [{"site_under_the_outermost_atoms_Å": 0.0, "the_guest_lies": "in the site", "formation_energy_eV": {"rev-vdW-DF2": -1.2, "RPBE": -1.08, "BEEF-vdW": -1.16, "r²SCAN+rVV10": -1.22, "range": "0.14 eV, 12% of their mean size", "signs": "agree"}, "energy_over_that_at_3.9_Å_eV": {"rev-vdW-DF2": -1.63, "RPBE": -1.47, "BEEF-vdW": -1.53, "r²SCAN+rVV10": -1.56, "range": "0.16 eV, 10% of their mean size", "signs": "agree"}, "in_rev-vdW-DF2": {"move_off_the_site_Å": 0.16, "height_over_the_clean_face's_outermost_atoms_Å": 0.15, "nearest_neighbours_Å": {"Ru": [2.69, 2.7, 2.71, 2.74, 2.74, 2.76, 2.76]}, "bader_charge_e": 0.17, "largest_move_of_a_film_atom_Å": 0.07, "it_and_its_neighbours_Å": "Zn 0.00 0.00 0.15; Ru 0.68 0.07 -2.45; Ru -1.67 1.17 -1.61; Ru -1.38 -1.51 -1.61; Ru 2.03 1.60 -0.76; Ru 2.33 -1.13 -0.76; Ru -0.28 2.75 -0.01; Ru 0.32 -2.74 -0.01"}}, {"site_under_the_outermost_atoms_Å": 0.8, "the_guest_lies": "in the site", "formation_energy_eV": {"rev-vdW-DF2": -0.65, "RPBE": -0.59, "BEEF-vdW": -0.66, "r²SCAN+rVV10": -0.68, "range": "0.09 eV, 14% of their mean size", "signs": "agree"}, "energy_over_that_at_3.9_Å_eV": {"rev-vdW-DF2": -1.08, "RPBE": -0.98, "BEEF-vdW": -1.03, "r²SCAN+rVV10": -1.02, "range": "0.10 eV, 10% of their mean size", "signs": "agree"}, "in_rev-vdW-DF2": {"move_off_the_site_Å": 0.34, "height_over_the_clean_face's_outermost_atoms_Å": -0.48, "nearest_neighbours_Å": {"Ru": [2.68, 2.68, 2.68, 2.68, 2.77, 2.77, 2.8, 2.87, 2.87]}, "bader_charge_e": 0.24, "largest_move_of_a_film_atom_Å": 0.05, "it_and_its_neighbours_Å": "Zn 0.00 0.00 -0.48; Ru -2.12 -1.58 -0.04; Ru -2.41 1.09 -0.04; Ru 2.20 -1.14 -1.50; Ru 1.90 1.59 -1.50; Ru 0.10 -2.75 -0.76; Ru -0.49 2.71 -0.76; Ru 0.55 0.06 -3.22; Ru -1.74 1.16 -2.44; Ru -1.45 -1.51 -2.45"}}, {"site_under_the_outermost_atoms_Å": 2.3, "the_guest_lies": "in the site", "formation_energy_eV": {"rev-vdW-DF2": 0.27, "RPBE": 0.27, "BEEF-vdW": 0.21, "r²SCAN+rVV10": 0.15, "range": "0.12 eV, 53% of their mean size", "signs": "agree"}, "energy_over_that_at_3.9_Å_eV": {"rev-vdW-DF2": -0.16, "RPBE": -0.12, "BEEF-vdW": -0.16, "r²SCAN+rVV10": -0.19, "range": "0.07 eV, 44% of their mean size", "signs": "agree"}, "in_rev-vdW-DF2": {"move_off_the_site_Å": 0.09, "height_over_the_clean_face's_outermost_atoms_Å": -2.37, "nearest_neighbours_Å": {"Ru": [2.59, 2.59, 2.61, 2.61, 2.62, 2.65, 2.72, 2.72, 2.76, 2.76, 2.76, 2.76]}, "bader_charge_e": 0.33, "largest_move_of_a_film_atom_Å": 0.08, "it_and_its_neighbours_Å": "Zn 0.00 0.00 -2.37; Ru 0.16 -1.36 -0.18; Ru -0.14 1.37 -0.17; Ru -1.59 1.20 -4.06; Ru -1.30 -1.52 -4.06; Ru 2.15 0.23 -0.89; Ru 0.77 0.08 -4.91; Ru 2.08 1.60 -3.09; Ru 2.38 -1.12 -3.09; Ru -0.25 2.75 -2.31; Ru 0.34 -2.74 -2.31; Ru -2.03 -1.61 -1.40; Ru -2.33 1.13 -1.40"}}, {"site_under_the_outermost_atoms_Å": 3.9, "the_guest_lies": "in the site", "formation_energy_eV": {"rev-vdW-DF2": 0.43, "RPBE": 0.39, "BEEF-vdW": 0.37, "r²SCAN+rVV10": 0.34, "range": "0.09 eV, 24% of their mean size", "signs": "agree"}, "in_rev-vdW-DF2": {"move_off_the_site_Å": 0.02, "height_over_the_clean_face's_outermost_atoms_Å": -3.86, "nearest_neighbours_Å": {"Ru": [2.66, 2.68, 2.68, 2.71, 2.71, 2.71, 2.72, 2.72, 2.74, 2.74, 2.75, 2.75]}, "bader_charge_e": 0.29, "largest_move_of_a_film_atom_Å": 0.06, "it_and_its_neighbours_Å": "Zn 0.00 0.00 -3.86; Ru 2.20 0.24 -2.39; Ru -1.62 1.18 -5.64; Ru -1.32 -1.50 -5.65; Ru -0.16 1.35 -1.52; Ru 0.13 -1.36 -1.52; Ru 0.71 0.08 -6.48; Ru -2.07 -1.59 -3.10; Ru -2.37 1.11 -3.10; Ru 2.06 1.60 -4.69; Ru 2.36 -1.12 -4.69; Ru 0.29 -2.74 -3.88; Ru -0.30 2.74 -3.88"}}], "run_times": ["rev-vdW-DF2 single points on a crystal at several volumes in VASP, 2 runs (2 atoms): 370 to 471 s each on 16 vCPUs (AMD EPYC).", "RPBE single points on a crystal at several volumes in VASP, 2 runs (2 atoms): 45 to 47 s each on 16 vCPUs (AMD EPYC).", "BEEF-vdW single points on a crystal at several volumes in VASP, 2 runs (2 atoms): 263 to 384 s each on 16 vCPUs (AMD EPYC, Intel Xeon).", "r²SCAN+rVV10 single points on a crystal at several volumes in VASP, 2 runs (2 atoms): 132 to 166 s each on 16 vCPUs (AMD EPYC).", "a search with the learned potential PET-MAD, 5 runs (78 atoms): 53 to 67 s each on 16 vCPUs (AMD EPYC).", "rev-vdW-DF2 relaxation of a slab in VASP, with the learned potential PET-MAD choosing the steps, 6 runs (78 atoms): 1,205 to 2,507 s each on 16 vCPUs (AMD EPYC, Intel Xeon).", "rev-vdW-DF2 single point on a slab in VASP, with Bader's charges by critic2, 5 runs (78 atoms): 945 to 1,499 s each on 16 vCPUs (AMD EPYC, Intel Xeon).", "RPBE, BEEF-vdW and r²SCAN+rVV10 single points on a slab in VASP, 5 runs (78 atoms): 7,125 to 12,847 s each on 16 vCPUs (AMD EPYC, Intel Xeon).", "rev-vdW-DF2 test for spin in VASP, 5 runs (78 atoms): 2,540 to 4,453 s each on 16 vCPUs (AMD EPYC, Intel Xeon)."]}